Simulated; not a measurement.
{"material": "amorphous Al₃₈Zr₃₅Si₂₇ oxide", "family": "optical oxide films and glasses", "design": {"base": "Al", "second": "Zr", "second_percent": 35, "third": "Si", "third_percent": 27, "fourth": null, "fourth_percent": 0}, "nominal_atomic_percent": {"Al": 13.52, "O": 64.41, "Si": 9.61, "Zr": 12.46}, "method": "One cell of this glass, which learned potentials quenched from the melt and DFT then relaxed. One cell's values scatter about the glass's. Springs kept the hot anions from pairing. So fast a quench leaves more disorder than a real glass has, and the composition may really crystallise or unmix. VASP then calculated the cells in r²SCAN+rVV10 at one k-point, without spin. A cell counts as relaxed if no force is over 0.15 eV/Å. A learned potential proposes how the ions follow a strain or a field, and directions in which it slides are pinned. That can leave one cell's modulus a fifth too high. The moduli are Voigt's averages, an upper bound. Neighbours are counted within 1.32 times the cation's usual distance to its three nearest anions, and their means are over the cations. The mean bond length averages each kind of bond's median. The formation energy is from the elements' crystals and molecules, whose runs had their own cutoff and k-meshes, with no correction. The electrons' responses are plain r²SCAN's. The spectrum is of independent electrons on a finer mesh, with the empty bands raised by HSE06's shift. Tauc's line is fitted where α is 30,000 to 200,000 per cm, and no gap is given where it ends well below the cells' lowest transitions. The index is at 633 nm, from ε∞ in a finite field, with that spectrum's dispersion.", "check_against_measurements": {"summary": "Against measurements on dense films and bulk glasses of oxides and oxynitrides, this method's mean error, and its root-mean-square error in a change, were: density 1% low and 5% (45 cases); Young's modulus 18% low and 21% (29 cases); index 1% high and 3% (34 cases); dielectric constant κ 3% low and 37% (76 cases); Tauc gap 13% low and 23% (31 cases, and 1 with no value). Over amorphous materials of all sorts, they were 1% high and 2% for 50 bond lengths, and 1% high and 13% for 53 coordination numbers. No formation energy or thermal conductivity was compared.", "properties": {"density": {"bar": "met", "least_change_taken_as_resolved": "12%"}, "Young's modulus": {"bar": "missed, with an error in a change of 21% (23% among films), against a bar of 11% and 64% for predicting no change", "least_change_taken_as_resolved": "26%"}, "refractive index": {"bar": "missed, with an error in a change of 4.1% among films, against a bar of 3.5% and 19% for predicting no change", "least_change_taken_as_resolved": "7%"}, "dielectric constant κ": {"bar": "missed, with an error in a change of 37% (45% among films), against a bar of 15% and 90% for predicting no change", "least_change_taken_as_resolved": "57%"}, "Tauc gap": {"bar": "missed, with an error in a change of 23%, against a bar of 9% and 39% for predicting no change", "least_change_taken_as_resolved": "26%"}, "mean bond length": {"bar": "missed, with an error in a change of 2.7% among films, against a bar of 2% and 22% for predicting no change", "least_change_taken_as_resolved": "4%"}, "mean coordination number": {"bar": "missed, with an error in a change of 13% (15% among films), against a bar of 10% and 69% for predicting no change", "least_change_taken_as_resolved": "17%"}}}, "known_limit": "In the comparison with measurements, five of nine films with much La or Zr had a calculated κ of 1.6 to 1.8 times the measured one, though two of LaLuO₃ had a third too little. So a rise in κ that comes from adding either may not be real.", "atoms_in_the_cell": {"Al": 14, "O": 67, "Si": 10, "Zr": 13}, "density_g_per_cm3": 3.721, "youngs_modulus_gpa": 76.791, "mean_coordination": 4.865, "mean_bond_length_angstrom": 1.901, "formation_energy_ev_per_atom": -3.26, "bulk_modulus_gpa": 65.73, "shear_modulus_gpa": 29.415, "failures": [], "structure_from_the_learned_potential": {"cubic_cell_side_angstrom": 10.941, "positions_angstrom": {"Al": [[9.895, 0.856, 3.029], [4.253, 2.032, 1.588], [6.898, 7.971, 9.534], [10.904, 2.583, 4.854], [1.964, 0.461, 3.637], [10.848, 3.322, 1.508], [6.761, 0.768, 2.851], [9.42, 8.515, 3.92], [0.647, 5.478, 6.115], [9.428, 10.747, 6.158], [1.488, 7.47, 0.22], [9.028, 7.49, 6.591], [9.511, 8.215, 10.228], [7.09, 6.446, 2.718]], "O": [[6.683, 8.853, 7.928], [4.891, 5.736, 0.121], [10.811, 9.489, 9.822], [0.326, 4.347, 4.803], [4.332, 1.112, 5.449], [9.61, 0.226, 0.891], [0.182, 2.288, 8.883], [10.173, 6.415, 5.803], [1.015, 8.842, 1.244], [4.921, 4.377, 8.609], [0.585, 0.127, 2.618], [5.912, 2.214, 2.263], [10.812, 5.056, 2.057], [2.753, 6.287, 8.424], [2.581, 8.27, 10.008], [2.409, 6.623, 1.441], [2.544, 3.036, 9.673], [6.108, 6.472, 8.84], [4.701, 6.137, 5.938], [8.306, 7.142, 3.809], [3.505, 9.469, 1.263], [1.347, 8.475, 7.717], [3.516, 4.636, 4.037], [2.048, 0.106, 10.066], [5.241, 10.828, 8.451], [9.117, 3.413, 0.877], [4.557, 0.786, 0.369], [3.677, 3.668, 1.41], [8.517, 3.966, 4.132], [10.695, 2.498, 3.051], [3.015, 3.511, 6.534], [9.846, 2.946, 6.559], [8.284, 6.877, 10.14], [6.816, 0.903, 4.771], [3.224, 1.511, 2.953], [9.068, 8.506, 1.044], [7.295, 3.425, 7.629], [10.928, 7.634, 3.568], [2.396, 9.77, 4.051], [8.146, 9.469, 9.812], [3.934, 8.693, 7.9], [5.408, 10.531, 3.361], [10.675, 10.52, 7.327], [10.847, 6.908, 10.585], [7.65, 6.428, 6.588], [9.068, 10.039, 3.095], [0.4, 4.184, 10.749], [5.377, 9.72, 5.893], [9.27, 4.078, 9.021], [9.809, 1.023, 4.902], [6.09, 4.974, 2.727], [7.126, 10.484, 1.506], [0.64, 4.591, 7.676], [2.105, 6.285, 5.727], [7.739, 1.788, 9.656], [8.278, 1.632, 2.785], [8.367, 5.596, 1.833], [1.561, 1.739, 4.895], [6.975, 4.286, 10.205], [8.072, 0.566, 7.062], [5.64, 8.889, 10.531], [3.526, 7.082, 3.676], [9.135, 9.046, 5.6], [6.18, 3.66, 5.478], [5.831, 7.494, 2.241], [9.73, 8.092, 8.113], [0.823, 1.949, 0.61]], "Si": [[3.462, 6.044, 4.918], [2.647, 7.864, 8.444], [5.268, 9.473, 7.475], [5.669, 5.246, 9.798], [1.052, 2.8, 10.183], [5.396, 0.06, 4.929], [7.792, 3.307, 9.17], [8.681, 9.978, 1.46], [10.44, 3.452, 7.985], [10.936, 9.224, 8.2]], "Zr": [[7.328, 0.014, 8.833], [5.387, 9.236, 1.607], [9.528, 5.386, 0.112], [3.808, 10.274, 10.238], [3.377, 2.708, 4.782], [0.651, 10.703, 0.513], [7.761, 2.567, 5.712], [6.19, 5.248, 6.86], [9.882, 5.589, 3.721], [2.913, 4.337, 8.252], [7.599, 3.544, 2.286], [4.08, 5.459, 1.966], [1.901, 8.221, 3.005]]}}, "structure_relaxed_by_dft": {"cubic_cell_side_angstrom": 10.919, "positions_angstrom": {"Al": [[9.878, 0.859, 3.021], [4.24, 2.083, 1.556], [6.913, 7.941, 9.505], [10.904, 2.57, 4.855], [1.995, 0.481, 3.638], [10.845, 3.332, 1.526], [6.747, 0.755, 2.816], [9.358, 8.506, 3.935], [0.61, 5.468, 6.132], [9.388, 10.737, 6.158], [1.536, 7.499, 0.203], [8.975, 7.479, 6.609], [9.525, 8.196, 10.191], [7.05, 6.432, 2.72]], "O": [[6.718, 8.802, 7.889], [4.895, 5.76, 0.142], [10.828, 9.469, 9.815], [0.288, 4.344, 4.818], [4.312, 1.02, 5.446], [9.615, 0.237, 0.905], [0.164, 2.26, 8.891], [10.117, 6.409, 5.811], [1.046, 8.836, 1.266], [4.892, 4.364, 8.609], [0.596, 0.135, 2.641], [5.9, 2.211, 2.236], [10.797, 5.069, 2.072], [2.655, 6.259, 8.492], [2.624, 8.323, 9.964], [2.439, 6.673, 1.448], [2.55, 3.002, 9.653], [6.114, 6.443, 8.826], [4.672, 6.115, 5.959], [8.244, 7.139, 3.817], [3.533, 9.604, 1.183], [1.383, 8.514, 7.685], [3.497, 4.641, 4.04], [2.023, 0.164, 10.016], [5.194, 10.731, 8.35], [9.117, 3.42, 0.882], [4.56, 0.948, 0.239], [3.654, 3.71, 1.407], [8.458, 3.943, 4.153], [10.66, 2.508, 3.059], [3.014, 3.515, 6.512], [9.81, 2.911, 6.558], [8.29, 6.857, 10.118], [6.797, 0.871, 4.728], [3.251, 1.525, 2.934], [9.075, 8.488, 1.032], [7.272, 3.411, 7.617], [10.862, 7.627, 3.584], [2.414, 9.757, 4.036], [8.17, 9.452, 9.77], [3.98, 8.501, 7.754], [5.4, 10.485, 3.306], [10.631, 10.527, 7.331], [10.869, 6.907, 10.567], [7.618, 6.382, 6.585], [9.03, 10.021, 3.088], [0.421, 4.176, 10.734], [5.43, 9.611, 5.816], [9.241, 4.052, 9.022], [9.792, 1.013, 4.894], [6.073, 4.951, 2.754], [7.113, 10.456, 1.466], [0.621, 4.559, 7.673], [2.072, 6.272, 5.749], [7.707, 1.76, 9.643], [8.26, 1.627, 2.77], [8.339, 5.589, 1.848], [1.599, 1.762, 4.885], [6.938, 4.25, 10.207], [8.016, 0.572, 7.038], [5.665, 8.904, 10.465], [3.51, 7.087, 3.708], [9.087, 9.033, 5.615], [6.05, 3.555, 5.489], [5.76, 7.441, 2.218], [9.744, 8.068, 8.109], [0.835, 1.951, 0.644]], "Si": [[3.431, 6.033, 4.938], [2.659, 7.843, 8.415], [5.281, 9.357, 7.397], [5.647, 5.232, 9.797], [1.061, 2.776, 10.176], [5.388, 10.917, 4.887], [7.762, 3.282, 9.165], [8.674, 9.958, 1.441], [10.403, 3.418, 7.983], [0.018, 9.228, 8.186]], "Zr": [[7.281, 10.909, 8.814], [5.379, 9.202, 1.555], [9.543, 5.389, 0.128], [3.812, 10.371, 10.166], [3.47, 2.703, 4.793], [0.679, 10.694, 0.531], [7.712, 2.538, 5.691], [6.148, 5.207, 6.869], [9.831, 5.572, 3.735], [2.884, 4.32, 8.244], [7.578, 3.529, 2.266], [4.082, 5.49, 1.997], [1.856, 8.188, 3.05]]}}, "run_times": ["melt and quench on the learned potential PET-MAD-S 1.6 (with VASP's single points, to correct its pressure), 6 runs (101 to 104 atoms): 5,518 to 9,767 s each on 4 vCPUs (AMD EPYC).", "r²SCAN+rVV10 relaxation in VASP, 6 runs (101 to 104 atoms): 254 to 1,478 s each on 16 vCPUs (AMD EPYC).", "r²SCAN response to a field in VASP, 4 runs (101 to 104 atoms): 679 to 2,104 s each on 16 vCPUs (AMD EPYC, Intel Xeon).", "r²SCAN+rVV10 force constants in VASP, 4 runs (101 to 104 atoms): 412 to 909 s each on 16 vCPUs (AMD EPYC).", "r²SCAN+rVV10 elastic constants in VASP, 6 runs (101 to 104 atoms): 850 to 2,425 s each on 16 vCPUs (AMD EPYC, Intel Xeon).", "HSE06 levels in VASP, 4 runs (101 to 104 atoms): 140 to 198 s each on 16 vCPUs (AMD EPYC, Intel Xeon).", "r²SCAN optical spectrum in VASP, 4 runs (101 to 104 atoms): 480 to 804 s each on 16 vCPUs (AMD EPYC, Intel Xeon)."]}